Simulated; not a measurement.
{"formula": "Hf4InN", "space_group": "P2/m", "property": "orbital make-up of the electronic states", "method": {"name": "r²SCAN, with Löwdin's projections of the states", "program": "our DFT code", "known_error": "In our tests on 61 crystals, our DFT code and VASP agreed within 0.05 eV on a centre and 1 point on a share nine times in ten, but another choice of orbitals often changes a share by 10 to 60% of itself, and typically moves a centre by 0.1 eV, or by 0.3 for an early metal's d and 0.7 for a metal's p."}, "notes": ["Our DFT code projects the states on free atoms' orbitals, made orthogonal by Löwdin's method, and our own script averages over energy, so counts and shares are approximate.", "A shell's centre is the mean energy of the middle 80% of its filled states, over all its element's atoms, and its marks are the means around their 10% and 90% points. Its count includes its share of the bonds, so a formally empty shell has one too.", "What a shell has below the lowest energy that is counted, as in the 2s bands of N, O and F, is left out, so its count can be short.", "Energies are from the Fermi level, and states are counted down to −12 eV, or −17 for In 5s. A shell may have gaps between its marks, so its centre is a mean and needn't be a level. Weight in a distant band can pull a mark far out, and the centre too.", "Densities of states are of both spins, and are converged to about 5%, except beside narrow peaks and in dips. Those at the Fermi level are averaged over about 0.1 eV, so beside a steep edge they take in its tail.", "The rest of the states lies in shells that aren't named, such as most elements' outer s, or in no orbital, as between the atoms. Most metals' empty p shells aren't projected on, so their neighbours' counts and shares take in part of that weight.", "These states are calculated without spin–orbit coupling, which would split Hf 5d and In 5p."], "values": {"filled_shells": {"Hf 5d": {"electrons_per_atom": 2.9, "centre_eV": -1.94, "lower_mark_eV": -5.5, "upper_mark_eV": -0.4}, "In 5s": {"electrons_per_atom": 1.1, "centre_eV": -6.15, "lower_mark_eV": -8.3, "upper_mark_eV": -2.6}, "In 5p": {"electrons_per_atom": 2.3, "centre_eV": -2.8, "lower_mark_eV": -6.2, "upper_mark_eV": -0.8}, "N 2p": {"electrons_per_atom": 4.1, "centre_eV": -5.32, "lower_mark_eV": -6.7, "upper_mark_eV": -3.0}}, "states_at_the_fermi_level_per_eV_per_atom": 0.42, "mean_states_per_eV_per_atom_in_ranges_from_the_fermi_level": {"−1.5 to 0 eV": 0.79, "−0.3 to 0 eV": 0.54, "0 to 0.3 eV": 0.48, "0 to 1.5 eV": 0.56}, "shares_at_the_fermi_level_percent": {"Hf 5d": 82, "In 5p": 8, "N 2p": 2, "the rest": 7}, "states_at_the_fermi_level_per_eV_per_atom_of_its_element": {"Hf 5d": 0.51, "In 5s": 0.01, "In 5p": 0.2, "N 2p": 0.056}}, "structure": {"cell": {"a": 5.418, "b": 3.227, "c": 13.006, "beta": 98.61}, "sites": [["Hf", "1a", 0, 0, 0], ["Hf", "1e", 0.5, 0.5, 0], ["Hf", "2m", 0.1375, 0, 0.3981], ["Hf", "2m", 0.4442, 0, 0.2105], ["Hf", "2n", 0.0678, 0.5, 0.8041], ["In", "2n", 0.349, 0.5, 0.5997], ["N", "2m", 0.2896, 0, 0.8997]], "relaxed_in": "r²SCAN", "starting_structure": "a calculated one from the Alexandria database"}, "ground_state": {"method": "r²SCAN", "program": "our DFT code", "energy_above_hull_meV_per_atom": 70, "magnetic_order": "none"}, "notes_on_the_results": {"notes": ["Within 1.5 eV of the Fermi level the density of states, per eV and atom and averaged over about 0.1 eV, is highest (0.96) at −0.90 eV. It stays above half of that from −2.12 to −0.12 eV, which reaches beyond those 1.5 eV. Within 1.5 eV of the Fermi level it is lowest (0.40) at −0.05 eV."]}, "run_times": {"this_property": ["Our DFT code, r²SCAN single point with density of states (12 atoms, 231 k-points, 1,200-point k-mesh for the density of states): 62 s on 16 vCPUs (AMD EPYC)."]}}